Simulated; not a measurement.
{"formula": "TiNiAuAl", "space_group": "F-43m", "property": "relaxed structure and formation energy", "method": {"name": "r²SCAN", "program": "our DFT code", "known_error": "On alloys and other crystals with few anions or none in our tests, it missed measured formation enthalpies by 0.05 eV per atom and volumes by 1.5% on average. Its competing phases and elements may have used any of our builds. Put on one zero, their energies agreed within 0.13 meV per atom in nine of ten, but about one magnetic run in fifty ended in another state."}, "notes": ["A learned potential took the relaxation's first steps, and DFT finished it. No distortion of lower symmetry was looked for, except any that an order of spins or orbitals brings, so the crystal may be unstable against one.", "The values with spin–orbit coupling rest on a further run, with no atom moved. All the others leave it out. In our tests on six compounds, our DFT code and VASP differed by 0.01 eV per atom on average in the coupling's effect on the formation energy.", "The hull is built from a list of measured and predicted phases of these elements, in the same method. Most of those were relaxed by a learned potential and then loosely by DFT, which in a few left the potential's cell as it was.", "In our tests the cohesive energies of 22 transition metals missed by 0.4 eV per atom on average, and a compound carries its elements' errors in proportion.", "The states at the Fermi level are averaged over about 0.1 eV.", "The formation energy is relative to ω-Ti (lower in r²SCAN than its usual form), ferromagnetic fcc Ni, fcc Au and fcc Al.", "Our list of phases has no other structure of this formula, so none was compared."], "values": {"formation_energy_eV_per_atom": -0.48, "energy_above_hull_meV_per_atom": 105, "cohesive_energy_eV_per_atom": 4.57, "band_gap_eV": 0.0, "states_at_fermi_level_per_eV_per_atom": 0.6, "unenhanced_sommerfeld_coefficient_mJ_per_K2_per_mol_of_atoms": 1.41, "density_g_per_cm3": 9.42, "volume_Å3_per_atom": 14.57, "magnetic_order": "none", "formation_energy_with_spin_orbit_eV_per_atom": -0.505, "band_gap_with_spin_orbit_eV": 0.0, "states_at_fermi_level_with_spin_orbit_per_eV_per_atom": 0.6, "dimensions_of_bonding": 3, "is_polar": false, "nearest_neighbours_Å": {"Ni–Al": 2.66, "Ti–Au": 2.66, "Ti–Ni": 2.66}, "neighbours": {"Ti": "4 Ni at 2.66 Å, 4 Au at 2.66 Å and 6 Al at 3.08 Å", "Ni": "4 Al at 2.66 Å, 4 Ti at 2.66 Å and 6 Au at 3.08 Å", "Au": "4 Ti at 2.66 Å, 4 Al at 2.66 Å and 6 Ni at 3.08 Å", "Al": "4 Ni at 2.66 Å, 4 Au at 2.66 Å and 6 Ti at 3.08 Å"}, "lowest_mixture_of_other_formulas": [{"formula": "Ni2TiAl", "space_group": "Fm-3m", "share_of_atoms": 0.333, "formation_energy_eV_per_atom": -0.636, "structure_is_from": "the Materials Project"}, {"formula": "TiAuAl", "space_group": "P6_3/mmc", "share_of_atoms": 0.25, "formation_energy_eV_per_atom": -0.555, "structure_is_from": "the Materials Project"}, {"formula": "TiAu2", "space_group": "Cmcm", "share_of_atoms": 0.25, "formation_energy_eV_per_atom": -0.489, "structure_is_from": "our own calculations"}, {"formula": "NiAl", "space_group": "Pm-3m", "share_of_atoms": 0.167, "formation_energy_eV_per_atom": -0.676, "structure_is_from": "the Materials Project"}], "energy_above_that_mixture_meV_per_atom": 105}, "structure": {"cell": {"a": 6.154}, "sites": [["Ti", "4a", 0, 0, 0], ["Ni", "4c", 0.25, 0.25, 0.25], ["Au", "4d", 0.75, 0.75, 0.75], ["Al", "4b", 0.5, 0.5, 0.5]], "relaxed_in": "r²SCAN", "before_relaxation": {"source": "a calculated one from the Alexandria database", "space_group": "F-43m", "cell": {"a": 6.208}, "sites": [["Ti", "4a", 0, 0, 0], ["Ni", "4c", 0.25, 0.25, 0.25], ["Au", "4d", 0.75, 0.75, 0.75], ["Al", "4b", 0.5, 0.5, 0.5]]}}, "notes_on_the_results": {"notes": ["No lower state came from starting with parallel or opposed spins."]}, "run_times": {"relaxation_and_ground_state": ["The learned potential PET-OMat, first guess at the structure, which DFT may not use (4 atoms): 8 s on 4 vCPUs (Intel Xeon).", "Our DFT code, r²SCAN single point, 7 runs: from 4 s (4 atoms, 8×8×8 k-mesh, light settings) to 14 s (8 atoms, 256 k-points, spin-polarised, light settings) on 4 vCPUs (Intel Xeon), summing to 60 s.", "Our DFT code, r²SCAN relaxation, 2 runs (4 atoms): 7 s (9×9×9 k-mesh, 5 steps) and 13 s (15×15×15 k-mesh, 4 steps) on 4 vCPUs (Intel Xeon).", "Our DFT code, r²SCAN single point with band energies (4 atoms, 9×9×9 k-mesh, bands at 132 k-points): 14 s on 4 vCPUs (Intel Xeon).", "Our DFT code, r²SCAN single point with density of states (4 atoms, 13×13×13 k-mesh): 14 s on 4 vCPUs (Intel Xeon).", "Our DFT code, r²SCAN+SOC single point with density of states (4 atoms, 13×13×13 k-mesh): 8 s on 16 vCPUs (Intel Xeon).", "Together these used 9.9 vCPU-minutes."]}}